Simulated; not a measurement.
{"material": "amorphous Si₇₀La₂₅Zr₅ oxide", "nominal_atomic_percent": {"La": 8.7, "O": 65.22, "Si": 24.35, "Zr": 1.74}, "how_its_cells_were_made": "The learned potential PET-MAD-S 1.6 cooled 6 melts of about 99 atoms (starting temperature 4000 to 4500 K) at 87 to 99 K/ps, with its pressure corrected to DFT's, to 45% of their starting temperature, and then to 300 K in a few ps. VASP, in r²SCAN+rVV10 without spin, then relaxed each glass's atoms and volume at 0 K. Springs kept the hot anions from pairing. So fast a quench leaves more disorder than a real glass has, and the composition may really crystallise or unmix.", "cell": "Number 4 of 6. One cell's values scatter about the glass's.", "atoms_in_the_cell": {"La": 8, "O": 64, "Si": 24, "Zr": 2}, "structure": {"method": "A learned potential's quench, last relaxed in r²SCAN+rVV10 by our DFT code.", "cubic_cell_side_angstrom": 11.181, "positions_angstrom": {"La": [[6.79, 4.62, 5.15], [0.93, 7.16, 8.65], [0.12, 4.41, 5.67], [10.92, 3.28, 9.28], [8.33, 6.35, 8.18], [1.81, 3.62, 1.44], [2.03, 0.17, 9.49], [8.93, 0.17, 4.17]], "O": [[10.97, 9.99, 0.93], [5.73, 5.25, 7.51], [1.71, 3.13, 5.01], [8.81, 7.79, 3.51], [3.96, 4.39, 5.68], [6.2, 8.23, 3.17], [6.29, 10.12, 0.49], [10.81, 7.07, 5.07], [4.0, 3.3, 8.41], [1.49, 8.12, 1.61], [8.77, 10.86, 11.06], [10.97, 0.62, 5.2], [5.53, 3.4, 1.51], [1.38, 4.0, 7.68], [8.38, 4.11, 6.99], [8.65, 5.75, 10.75], [4.51, 8.06, 7.38], [10.22, 10.9, 7.51], [3.0, 5.71, 8.58], [3.51, 5.09, 1.07], [1.99, 3.44, 10.07], [6.42, 3.54, 9.39], [9.66, 5.85, 1.97], [0.62, 8.92, 6.62], [8.17, 9.81, 2.23], [1.62, 8.71, 4.15], [2.94, 10.02, 8.0], [8.17, 6.79, 5.88], [10.2, 2.38, 6.98], [11.06, 0.87, 10.27], [9.1, 4.75, 4.37], [6.82, 10.98, 4.42], [6.11, 2.73, 6.91], [8.03, 1.59, 5.83], [1.15, 1.24, 7.7], [7.52, 1.06, 1.73], [6.04, 5.63, 0.25], [9.38, 9.17, 5.64], [1.99, 6.77, 6.1], [0.08, 4.09, 3.08], [8.73, 3.4, 2.25], [5.22, 9.84, 9.27], [3.67, 7.64, 3.01], [6.97, 7.37, 9.68], [10.55, 5.56, 8.48], [3.97, 1.67, 5.35], [10.77, 7.33, 0.02], [5.19, 6.71, 5.07], [9.87, 8.27, 8.14], [11.02, 4.64, 0.1], [5.51, 5.69, 2.79], [5.3, 10.65, 6.84], [3.03, 10.14, 2.31], [8.33, 2.6, 10.94], [6.15, 2.6, 3.98], [2.2, 1.3, 1.2], [8.27, 1.87, 8.54], [6.25, 1.01, 10.11], [3.65, 3.22, 3.3], [1.29, 8.99, 10.22], [4.68, 1.0, 2.31], [4.0, 11.14, 11.17], [7.66, 7.56, 1.11], [10.03, 1.29, 1.44]], "Si": [[5.44, 10.81, 10.48], [5.07, 4.97, 1.35], [2.48, 8.69, 2.76], [10.06, 5.88, 0.41], [7.23, 6.63, 11.04], [0.54, 8.63, 0.41], [9.73, 4.53, 2.92], [9.22, 7.62, 5.04], [7.64, 10.75, 1.03], [2.61, 4.11, 8.71], [7.26, 2.21, 9.76], [4.48, 9.64, 7.79], [5.06, 2.51, 2.79], [1.04, 7.9, 5.42], [5.51, 3.71, 8.03], [10.3, 0.14, 0.26], [11.09, 0.94, 6.75], [8.64, 2.16, 1.28], [3.3, 3.08, 4.96], [3.43, 0.34, 1.53], [8.52, 2.51, 7.05], [5.1, 7.1, 3.53], [10.25, 9.36, 7.05], [7.66, 8.28, 2.51]], "Zr": [[5.85, 0.97, 5.64], [4.04, 6.27, 6.75]]}}, "density": {"method": "The volume that VASP's r²SCAN+rVV10 gave after the learned potential's quench.", "known_error": "It was 4% from the measured density (root mean square) in 45 oxide glasses and dense films.", "g_per_cm3": 3.55}, "thermal_conductivity": {"method": "Calculated by the harmonic theory of Allen and Feldman, in r²SCAN+rVV10 without spin, by our plane-wave PAW DFT code. That relaxed the cell's atoms again at its volume, to 0.003 eV/Å, and found its force constants by perturbation theory, at 500 eV and Γ. They were interpolated to 4×4×4 wavevectors, with the long-ranged forces of the Born charges. A mode's diffusivity sums its couplings to the others by the heat flux, and we gave that sum's delta function a Gaussian's standard deviation of 1.4 meV, which is four spacings of the lower half of the modes. The modes have Bose–Einstein statistics, and the structure is frozen at every temperature. Anharmonicity, the long free paths of sound waves, any electrons' heat and a film's interfaces are left out.", "known_error": "It usually reads low, and it failed its check on films. For about 55 bulk oxide glasses at room temperature, it gave a median 0.8 of the measured value, and 0.65 to 1.1 for eight in ten. About a quarter of those were measured as diffusivities, which we multiplied by our own heat capacities. For 19 oxide and nitride films the median was 0.8 too, but that range was 0.5 to 1.6, and it predicted the changes between one laboratory's films no better than assuming none. In–Zn and In–Ga–Zn oxides read 0.45 to 0.75, and no oxide of Hf or Zr could be checked. Other temperatures are nearly unchecked, and the cold values can be much lower still, as Si₃N₄'s was at 100 K.", "cautions": ["Some of these results are doubtful; see the notes after them."], "at_300_k_w_per_m_k": 0.701, "along_x_y_and_z_at_300_k_w_per_m_k": [0.725, 0.723, 0.656], "by_temperature_w_per_m_k": {"100 K": 0.388, "150 K": 0.512, "200 K": 0.596, "250 K": 0.656, "300 K": 0.701, "400 K": 0.763, "500 K": 0.802, "600 K": 0.828}, "notes_on_the_results": {"cautions": ["In this cell, some interpolated modes away from Γ are imaginary, and are left out."]}}, "dielectric_response": {"method": "Perturbation theory in r²SCAN+rVV10 by our DFT code, on a shifted 2×2×2 mesh, with the ions' part from the harmonic modes at Γ. One soft mode can dominate that part in a cell.", "known_error": "These weren't themselves checked against measurements. In 356 oxide cells both constants were a median 2% above those of a method in VASP, whose static constant erred by about 25% against measured oxides. That one was 1.6 to 1.8 times too high for five of nine films with much La or Zr, and only 0.4 to 0.6 of the four highest measured constants, those of Nb₂O₅, SrTa₂O₆, LaLuO₃ and a bismuth borate.", "electronic_dielectric_constant": 2.79, "static_dielectric_constant": 11.8, "mean_born_charges_e": {"La": 3.83, "O": -1.87, "Si": 3.32, "Zr": 4.69}}, "run_times": ["r²SCAN+rVV10 relaxation, perturbation theory with a field and Allen–Feldman sums in our DFT code (98 atoms): 477 s on 16 vCPUs (AMD EPYC)."]}